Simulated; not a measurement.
{"formula": "MgPd2Pt5", "space_group": "I4/mmm", "property": "Bader charges", "method": {"name": "r²SCAN, with Bader's analysis of the density", "program": "our DFT code", "known_error": "In our tests on over 100 crystals, our DFT code's and VASP's mean charges of an element differed by 0.01 e in the median, and by about 0.3 e at most, in perchlorates, where our DFT code's match a calculation with all the electrons."}, "notes": ["Sites are numbered by element in the order of the structure's list, and are given only where an element's atoms differ by 0.05 e or more.", "A Bader charge is not an oxidation state: in a salt it's usually smaller, and in an alloy it also counts how the atoms share the space.", "Our own script averages the atoms' charges, and gives any maximum of the density on a bond between two like atoms of a non-metal or metalloid to those atoms.", "Electrons between the atoms, as in an electride, count as an atom's unless the density has a maximum there.", "The values leave out spin–orbit coupling."], "structure": {"cell": {"a": 3.904, "c": 15.858}, "sites": [["Mg", "2a", 0, 0, 0], ["Pd", "4e", 0, 0, 0.2538], ["Pt", "2b", 0, 0, 0.5], ["Pt", "8g", 0, 0.5, 0.1231]], "relaxed_in": "r²SCAN", "starting_structure": "a calculated one from the Alexandria database"}, "values": {"mean_charges_e": {"Mg": 1.66, "Pd": 0.09, "Pt": -0.37}, "charges_of_unlike_sites_e": {"Pt1": -0.46, "Pt2": -0.35}, "mean_basin_volumes_Å3": {"Mg": 4.8, "Pd": 14.2, "Pt": 17.5}}, "ground_state": {"method": "r²SCAN", "program": "our DFT code", "energy_above_hull_meV_per_atom": 0, "magnetic_order": "none"}, "run_times": {"this_property": ["Our DFT code, r²SCAN single point with Bader charges (8 atoms, 800 k-points): 21 s on 4 vCPUs (AMD EPYC)."]}}